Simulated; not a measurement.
{"series": "CH3C(CH2)(CH3)NH2* → CH3C(CH)(CH3)NH2* + H*, on the clean faces of conductors", "what_changes": "the face", "about": "These values are gathered from the members' own records, and the series may have further members that aren't given here. A pair of members is compared in the methods that have both. The methods disagree on it if two put it in opposite orders, each by more than any stated margin, and it's otherwise too close to tell if one is within that margin. Signs are counted likewise. A percentage is null where the mean size is within the margin. Agreement between methods doesn't show that they're right.", "quantities": [{"quantity": "the reaction's energy, in eV", "methods_and_checks": ["Plane-wave PAW DFT. rev-vdW-DF2 made the structures and vibrations, from starts that learned potentials proposed, and r²SCAN+rVV10, optB88-vdW and RPBE are single points on those structures. optB88-vdW is close kin to rev-vdW-DF2, so their agreement shows little, and RPBE has no dispersion, so it binds large fragments too weakly. A star marks what is adsorbed. Each fragment is alone in its cell on a clean face, where a film that grows is crowded and rough. Energies are electronic, with no zero-point energy unless they say so. Against 9 binding energies of H, O and small molecules on Ru, Rh and Ir, derived from measurements, the mean absolute error was 0.33 eV (29% of the mean size) in rev-vdW-DF2, 0.49 (43%) in r²SCAN+rVV10, 0.33 (29%) in optB88-vdW and 0.29 (25%) in RPBE. In rev-vdW-DF2, all of them were too strong. RPBE's error is mostly that of NH₃ and two alkanes, which it binds too weakly or not at all. In rev-vdW-DF2, 7 differences between them of over 0.2 eV (0.61 on average) were 25% off, and 100% had the right sign. So rev-vdW-DF2 missed our pass mark (0.2 eV and 25%, with differences under 50% off and 85% right in sign). Trends between faces are barely tested. No measured case had a halogen, a precursor or a large ligand, or was on Mo or a compound."], "members": [{"member": "Co(0001)", "rev-vdW-DF2": -0.27, "r²SCAN+rVV10": -0.14, "optB88-vdW": -0.2, "RPBE": -0.13}, {"member": "Cu(111)", "rev-vdW-DF2": 0.62, "r²SCAN+rVV10": 0.46, "optB88-vdW": 0.71, "RPBE": 0.77}, {"member": "Ir(111)", "rev-vdW-DF2": -0.25, "r²SCAN+rVV10": -0.32, "optB88-vdW": -0.17, "RPBE": -0.16}, {"member": "Mo(110)", "rev-vdW-DF2": -0.63, "r²SCAN+rVV10": -0.71, "optB88-vdW": -0.58, "RPBE": -0.49}, {"member": "Ni(111)", "rev-vdW-DF2": -0.29, "r²SCAN+rVV10": -0.21, "optB88-vdW": -0.21, "RPBE": -0.15}, {"member": "Rh(111)", "rev-vdW-DF2": -0.26, "r²SCAN+rVV10": -0.33, "optB88-vdW": -0.15, "RPBE": -0.12}, {"member": "Ru(0001)", "rev-vdW-DF2": -0.33, "r²SCAN+rVV10": -0.37, "optB88-vdW": -0.25, "RPBE": -0.23}, {"member": "W(110)", "rev-vdW-DF2": -0.73, "r²SCAN+rVV10": -0.89, "optB88-vdW": -0.65, "RPBE": -0.62}], "agreement": {"margin": 0.05, "all methods but RPBE": {"on_each_member's_sign": {"agree": 8, "disagree": 0}, "on_each_pair's_order": {"agree": 18, "disagree": 1, "too_close_to_tell": 9}}, "all methods": {"on_each_member's_sign": {"agree": 8, "disagree": 0}, "on_each_pair's_order": {"agree": 18, "disagree": 1, "too_close_to_tell": 9}}, "r²SCAN+rVV10 against rev-vdW-DF2": {"on_each_member's_sign": {"agree": 8, "disagree": 0}, "on_each_pair's_order": {"agree": 19, "disagree": 0, "too_close_to_tell": 9}, "mean_difference": -0.0462, "mean_absolute_difference_as_percent_of_the_mean_size": 23.4, "mean_absolute_difference_in_changes_between_members_as_percent_of_their_mean_size": 28.9}, "optB88-vdW against rev-vdW-DF2": {"on_each_member's_sign": {"agree": 8, "disagree": 0}, "on_each_pair's_order": {"agree": 20, "disagree": 0, "too_close_to_tell": 8}, "mean_difference": 0.08, "mean_absolute_difference_as_percent_of_the_mean_size": 18.9, "mean_absolute_difference_in_changes_between_members_as_percent_of_their_mean_size": 4.5}, "RPBE against rev-vdW-DF2": {"on_each_member's_sign": {"agree": 8, "disagree": 0}, "on_each_pair's_order": {"agree": 21, "disagree": 0, "too_close_to_tell": 7}, "mean_difference": 0.126, "mean_absolute_difference_as_percent_of_the_mean_size": 29.9, "mean_absolute_difference_in_changes_between_members_as_percent_of_their_mean_size": 6.1}}}, {"quantity": "the barrier, as the rise from the reactants to the highest of them, the top and the products, in eV", "methods_and_checks": ["Plane-wave PAW DFT. rev-vdW-DF2 made the structures and vibrations, from starts that learned potentials proposed, and r²SCAN+rVV10, optB88-vdW and RPBE are single points on those structures. optB88-vdW is close kin to rev-vdW-DF2, so their agreement shows little, and RPBE has no dispersion, so it binds large fragments too weakly. A star marks what is adsorbed. Each fragment is alone in its cell on a clean face, where a film that grows is crowded and rough. Energies are electronic, with no zero-point energy unless they say so. Against 15 barriers of small molecules on Ru, Rh, Ir and NiAl, derived from measurements (three are those of functionals that match molecular beams, one of them RPBE), the mean absolute error was 0.41 eV (46% of the mean size) in rev-vdW-DF2, 0.50 (55%) in r²SCAN+rVV10, 0.35 (39%) in optB88-vdW and 0.16 (18%) in RPBE. On average rev-vdW-DF2 put the 7 from the gas 0.56 eV (77%) too low, the 5 splittings on the surface 0.29 eV (31%) too low and the 3 recombinations 0.28 eV (22%) too high. In rev-vdW-DF2, 29 differences between them of over 0.2 eV (0.87 on average) were 58% off, and 86% had the right sign. So rev-vdW-DF2 missed our pass mark (0.2 eV and 25%, with differences under 50% off and 85% right in sign). RPBE met it. Trends between faces are barely tested. No measured case had a halogen, a precursor or a large ligand, or was on Mo or a silicide."], "members": [{"member": "Co(0001)", "rev-vdW-DF2": 0.39, "r²SCAN+rVV10": 0.55, "optB88-vdW": 0.46, "RPBE": 0.52}, {"member": "Cu(111)", "rev-vdW-DF2": 1.15, "r²SCAN+rVV10": 1.08, "optB88-vdW": 1.25, "RPBE": 1.31}, {"member": "Ir(111)", "rev-vdW-DF2": 0.37, "r²SCAN+rVV10": 0.31, "optB88-vdW": 0.47, "RPBE": 0.46}, {"member": "Mo(110)", "rev-vdW-DF2": 0.45, "r²SCAN+rVV10": 0.45, "optB88-vdW": 0.53, "RPBE": 0.59}, {"member": "Ni(111)", "rev-vdW-DF2": 0.4, "r²SCAN+rVV10": 0.48, "optB88-vdW": 0.47, "RPBE": 0.5}, {"member": "Rh(111)", "rev-vdW-DF2": 0.33, "r²SCAN+rVV10": 0.29, "optB88-vdW": 0.44, "RPBE": 0.47}, {"member": "Ru(0001)", "rev-vdW-DF2": 0.34, "r²SCAN+rVV10": 0.36, "optB88-vdW": 0.38, "RPBE": 0.39}, {"member": "W(110)", "rev-vdW-DF2": 0.48, "r²SCAN+rVV10": 0.46, "optB88-vdW": 0.57, "RPBE": 0.61}], "agreement": {"margin": 0.05, "all methods but RPBE": {"on_each_member's_sign": {"agree": 8, "disagree": 0}, "on_each_pair's_order": {"agree": 14, "disagree": 3, "too_close_to_tell": 11}}, "all methods": {"on_each_member's_sign": {"agree": 8, "disagree": 0}, "on_each_pair's_order": {"agree": 14, "disagree": 3, "too_close_to_tell": 11}}, "r²SCAN+rVV10 against rev-vdW-DF2": {"on_each_member's_sign": {"agree": 8, "disagree": 0}, "on_each_pair's_order": {"agree": 16, "disagree": 2, "too_close_to_tell": 10}, "mean_difference": 0.00875, "mean_absolute_difference_as_percent_of_the_mean_size": 11.5, "mean_absolute_difference_in_changes_between_members_as_percent_of_their_mean_size": 37.5}, "optB88-vdW against rev-vdW-DF2": {"on_each_member's_sign": {"agree": 8, "disagree": 0}, "on_each_pair's_order": {"agree": 17, "disagree": 0, "too_close_to_tell": 11}, "mean_difference": 0.0825, "mean_absolute_difference_as_percent_of_the_mean_size": 16.9, "mean_absolute_difference_in_changes_between_members_as_percent_of_their_mean_size": 11.1}, "RPBE against rev-vdW-DF2": {"on_each_member's_sign": {"agree": 8, "disagree": 0}, "on_each_pair's_order": {"agree": 17, "disagree": 0, "too_close_to_tell": 11}, "mean_difference": 0.118, "mean_absolute_difference_as_percent_of_the_mean_size": 24.0, "mean_absolute_difference_in_changes_between_members_as_percent_of_their_mean_size": 17.0}}}]}